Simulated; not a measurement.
{"formula": "NdZnAsO", "space_group": "P4/nmm", "property": "orbital make-up of the electronic states", "method": {"name": "r²SCAN, with Löwdin's projections of the states", "program": "our DFT code", "known_error": "In our tests on 61 crystals, our DFT code and VASP agreed within 0.05 eV on a centre and 1 point on a share nine times in ten, but another choice of orbitals often changes a share by 10 to 60% of itself, and typically moves a centre by 0.1 eV, or by 0.3 for an early metal's d and 0.7 for a metal's p."}, "notes": ["Our DFT code projects the states on free atoms' orbitals, made orthogonal by Löwdin's method, and our own script averages over energy, so counts and shares are approximate.", "A shell's centre is the mean energy of the middle 80% of its filled states, over all its element's atoms, and its marks are the means around their 10% and 90% points. Its count includes its share of the bonds, so a formally empty shell has one too.", "What a shell has below the lowest energy that is counted, as in the 2s bands of N, O and F, is left out, so its count can be short.", "In our tests against measurement (in arXiv:1505.05245 and arXiv:2007.11150), r²SCAN put the d states of Zn and Cd 1.6 to 3.2 eV too high.", "Energies are from the valence-band top, and states are counted down to −12 eV, or −17 for Zn 3d and As 4s. A shell may have gaps between its marks, so its centre is a mean and needn't be a level. Weight in a distant band can pull a mark far out, and the centre too.", "The shares of the highest filled and the lowest empty state are means over any states that are degenerate with them. Those within 0.3 eV can differ, since a flatter band nearby can outweigh that state.", "The d shell of Nd is wide enough to take in part of the neighbours' states, so its weight in the filled states can be too high.", "The remaining notes are on the crystal's structure and ground state.", "Nd is calculated as trivalent, with its 4f electrons held in the core, so their moment and levels are left out. Its PAW file is pslibrary's, regenerated with an added f projector that was set by agreement with VASP.", "The gap in r²SCAN is typically 20 to 30% too narrow, by our tests."], "caution": "Some of these results are doubtful; see the notes after them.", "structure": {"origin_choice": 2, "cell": {"a": 4.038, "c": 9.046}, "sites": [["Nd", "2c", 0.25, 0.25, 0.3693], ["Zn", "2a", 0.75, 0.25, 0], ["As", "2c", 0.25, 0.25, 0.8274], ["O", "2b", 0.75, 0.25, 0.5]], "relaxed_in": "r²SCAN", "starting_structure": "a calculated one from the Materials Project"}, "values": {"filled_shells": {"Nd 5d": {"electrons_per_atom": 1.4, "centre_eV": -4.16, "lower_mark_eV": -6.7, "upper_mark_eV": -2.0}, "Zn 3d": {"electrons_per_atom": 10.0, "centre_eV": -7.42, "lower_mark_eV": -7.7, "upper_mark_eV": -7.1}, "As 4s": {"electrons_per_atom": 1.7, "centre_eV": -10.76, "lower_mark_eV": -11.8, "upper_mark_eV": -5.6}, "As 4p": {"electrons_per_atom": 4.5, "centre_eV": -2.6, "lower_mark_eV": -5.6, "upper_mark_eV": -0.8}, "O 2p": {"electrons_per_atom": 4.8, "centre_eV": -3.87, "lower_mark_eV": -4.8, "upper_mark_eV": -2.7}}, "shares_within_0.3_eV_of_the_valence_band_top_percent": {"As 4p": 84, "Nd 5d": 5, "O 2p": 4, "Zn 3d": 4, "the rest": 3}, "shares_within_0.3_eV_of_the_conduction_band_bottom_percent": {"Nd 5d": 17, "As 4p": 2, "O 2p": 1, "As 4s": 1, "Zn 3d": 1, "the rest": 79}, "shares_of_the_highest_filled_state_percent": {"As 4p": 84, "O 2p": 6, "Nd 5d": 4, "Zn 3d": 4, "the rest": 2}, "shares_of_the_lowest_empty_state_percent": {"Nd 5d": 17, "Zn 3d": 1, "the rest": 82}}, "ground_state": {"method": "r²SCAN", "program": "our DFT code", "energy_above_hull_meV_per_atom": 0, "magnetic_order_without_4f_moments": "none"}, "notes_on_the_results": {"notes": ["The rest of the states lies in shells that aren't named, such as most elements' outer s, or in no orbital, as between the atoms. At the conduction-band bottom it is so large that the named shells are a poor description. Most metals' empty p shells aren't projected on, so their neighbours' counts and shares take in part of that weight."]}, "run_times": {"this_property": ["Our DFT code, r²SCAN single point with density of states (8 atoms, 108 k-points, 1,176-point k-mesh for the density of states): 11 s on 16 vCPUs (AMD EPYC)."]}}